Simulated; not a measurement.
{"formula": "FeSO4·H2O", "space_group": "C2/c", "property": "relaxed structure and ground state", "method": {"name": "rVV10", "program": "VASP 6.6.1", "in_general": "The crystal is relaxed with density functional theory in VASP, a plane-wave PAW code, using rVV10, a nonlocal van der Waals functional, with spin. DFT starts from a learned potential's guess (PET-MAD or PET-OMat) where that lies near the starting structure, and from the starting structure too where the guess goes far. A few collinear magnetic orders are tried wherever a moment survives, and the relaxation keeps the starting symmetry unless such an order lowers it. All this is at 0 K, for perfectly ordered crystals, without zero-point energy, spin–orbit coupling or a Hubbard U. VASP gives the energies, forces and stresses, and our own optimiser moves the atoms and the cell, with the stress corrected for the finite cutoff.", "caveats": ["This functional's exchange is a GGA's, which makes a magnetic insulator's gap far too narrow, or closes it. In our test rev-vdW-DF2 gave NiCl₂ 1.0 eV, where HSE06 gave 4.2."]}, "notes": ["This functional's exchange is a GGA's, which makes a magnetic insulator's gap far too narrow, or closes it. In our test rev-vdW-DF2 gave NiCl₂ 1.0 eV, where HSE06 gave 4.2."], "values": {"volume_Å3_per_atom": 10.23, "density_g_per_cm3": 3.06, "formation_energy_eV_per_atom": -1.234, "band_gap_eV": 0.58, "least_direct_gap_eV": 0.58, "magnetic_order": "antiferromagnetic", "net_spin_moment_μB_per_formula_unit": 0.0, "largest_atomic_spin_moment_μB": 3.32}, "structure": {"cell": {"a": 7.044, "b": 7.645, "c": 7.633, "beta": 116.34}, "sites": [["Fe", "4c", 0.25, 0.25, 0], ["H", "8f", 0.086, 0.0297, 0.7066], ["S", "4e", 0, 0.4071, 0.25], ["O", "4e", 0, 0.8948, 0.25], ["O", "8f", 0.0113, 0.2971, 0.0941], ["O", "8f", 0.1944, 0.4758, 0.8374]], "relaxed_in": "rVV10", "starting_structure": "a measured one from the Crystallography Open Database", "before_relaxation": {"space_group": "C2/c", "cell": {"a": 7.116, "b": 7.518, "c": 7.599, "beta": 116.31}, "sites": [["Fe", "4c", 0.25, 0.25, 0], ["H", "8f", 0.0475, 0.0166, 0.6871], ["S", "4e", 0, 0.3962, 0.25], ["O", "4e", 0, 0.8989, 0.25], ["O", "8f", 0.0289, 0.2839, 0.1058], ["O", "8f", 0.1868, 0.4918, 0.8499]]}}, "measured": ["Measured at 298 K: a = 7.116 Å, b = 7.518 Å, c = 7.599 Å and β = 116.31° (Kaduk, Acta Crystallographica B, 2002; COD 2103101). The relaxed volume is 1.1% larger. In the measured cell, the relaxed fractional coordinates put every atom but H within 0.18 Å of its measured place, and every H within 0.27 Å. A measured place of H is often rough, above all where it was found with X-rays, which hardly see H and put it too near the atom that it is bonded to."], "notes_on_the_results": {"notes": ["Relaxed FeSO₄·H₂O: space group C2/c, 18 atoms in the primitive cell, 10.23 Å³ per atom, 3.06 g/cm³", "Neighbours: Fe has 6 O (2 at 2.06, 2 at 2.13 and 2 at 2.23 Å) [FeO₆ octahedron, angles 85 to 95°]. H has 1 O at 0.99 Å, and faces 1 O at 1.77 Å (O–H···O 156°). S has 4 O (2 at 1.49 and 2 at 1.52 Å). O1 has 2 H at 0.99 Å (109° apart) and 2 Fe at 2.23 Å (Fe–O–Fe 121°). O2 has 1 S at 1.49 Å and 1 Fe at 2.13 Å (S–O–Fe 134°). O3 has 1 S at 1.52 Å and 1 Fe at 2.06 Å (S–O–Fe 131°). The shortest Fe–Fe distance is 3.88 Å.", "DFT ends in this structure both from the starting structure and from a learned potential's guess.", "Formation energy: −1.234 eV per atom, from ferromagnetic bcc Fe (space group Im-3m), H₂ molecules, orthorhombic S₈ (space group Fddd) and O₂ molecules.", "Magnetism: antiferromagnetic, with no net moment. Spins are opposed in all of the Fe–Fe pairs at 3.88 Å and in all at 5.20 Å. The spins form alternating (100) layers, 3.2 Å apart. The moments within atomic spheres, whose radii are about 0.4 of each atom's shortest bond and so grow with it, are Fe ±3.32, O3 ±0.03 μB.", "This is the lowest state found from ten collinear starts. On the structure relaxed from parallel spins, rougher runs with fewer k-points give the states these energies in meV per Fe, by the share of Fe–Fe pairs that are opposed: this order (all at 3.88 Å and all at 5.20 Å), −23; all at 3.88 Å and half at 5.20 Å, −17.9; all at 3.88 Å and none at 5.20 Å, −15.8; half at 3.88 Å and all at 5.20 Å, −11.3; parallel, 0. With the full k-points, and relaxed only where that promised a gain, this state lies 26 meV per Fe below parallel spins. Relaxing this order promised next to no gain, so its structure is the one to which the parallel start relaxed. The list leaves out further states, from −8.9 up.", "Band gap (rVV10): 0.58 eV, direct. That is in the zone of the magnetic cell, which is twice as large as the crystal's primitive cell and folds its bands."]}, "run_times": {"this_calculation": ["VASP, rVV10 single point, 18 runs: from 69 s (18 atoms, 48 k-points, light settings) to 10 min (72 atoms, 12 k-points, spin-polarised, light settings) on 32 vCPUs, summing to 75 min.", "The learned potential PET-OMat, finite-difference Hessian to precondition DFT's relaxation, 2 runs (18 atoms): 9 s each on 4 vCPUs (AMD EPYC).", "VASP, rVV10 relaxation, 2 runs (18 atoms, spin-polarised): 9.6 min (48 k-points, 6 steps) and 11 min (32 k-points, 8 steps) on 32 vCPUs (AMD EPYC).", "VASP, rVV10 single point with band energies (36 atoms, 64 k-points, bands at 131 k-points, spin-polarised): 38 min on 32 vCPUs (Intel Xeon).", "Together these used 71 vCPU-hours."]}}